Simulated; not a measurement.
{"formula": "HgSnAs2", "space_group": "I-42d", "property": "plasma frequency and Fermi velocity", "method": {"name": "r²SCAN+rVV10", "program": "The DFT code and BoltzTraP2 26.3.1", "known_error": "In our tests on 28 metals, its plasma frequencies missed the measured ones by 13% in the median and were mostly too high, most of all in the magnets Fe and FeSn, at 1.7 and 2.6 times the measured."}, "caution": "Some of these results are doubtful; see the notes after them.", "values": {"plasma_frequency_eV": null, "rms_fermi_velocity_1e5_m_per_s": null, "resistivity_times_mean_free_path_1e-16_ohm_m2": null}, "structure": {"cell": {"a": 6.12, "c": 11.998}, "sites": [["Hg", "4a", 0, 0, 0], ["Sn", "4b", 0, 0, 0.5], ["As", "8d", 0.2527, 0.25, 0.125]], "relaxed_in": "r²SCAN+rVV10", "starting_structure": "a calculated one, made by putting other elements into a structure from the Materials Project or the Crystallography Open Database and relaxing it with the learned potential PET-OMat"}, "ground_state": {"method": "r²SCAN+rVV10", "program": "dft", "energy_above_hull_meV_per_atom": 18, "magnetic_order": "none"}, "notes_on_the_results": {"notes": ["BoltzTraP2 interpolated the bands from 13022 irreducible k-points. The sums over the Fermi surface are at 300 K, without spin–orbit coupling. The plasma frequency is Drude's, unscreened. All electrons are taken to have one mean free path λ, which isn't calculated. Correlations that make electrons heavier are left out. The figures below failed a check, so they are only a guide, and aren't given as values.", "The plasma frequency is 0.21 eV in the ab plane and 0.24 along c, with a root mean square of 0.22. The root-mean-square velocity is 3.58 × 10⁵ m/s. On their own k-mesh, these sums have 0.004 states per eV and atom at the Fermi level.", "The resistivity times λ is 4700 × 10⁻¹⁶ Ω m² in the ab plane and 3100 along c, with a harmonic mean of 4000. A product of over 999 isn't given as a value, since it is only rough, and the k-mesh's noise can make it far too low.", "With under 0.02 states per eV and atom at the Fermi level the sums are unsure, since the k-meshes may miss or misjudge such small pockets of carriers. The valence and conduction bands overlap by next to nothing, if at all, so the number of carriers depends strongly on the temperature.", "These figures aren't quite converged: between the two densest k-meshes that were used, the lowest, the middle and the highest plasma frequency differ by 0.01, 0.01 and 0.01 eV, and their root mean square by 4%.", "The remaining notes are on the crystal's structure and ground state.", "The ground state's bands, in r²SCAN+rVV10, touch or overlap only slightly, and that functional can close a real gap."]}, "run_times": {"this_property": ["r²SCAN+rVV10 single point with band energies (8 atoms, 5×5×5 k-mesh, bands at 46 k-points): 17 s on 4 vCPUs (AMD EPYC).", "r²SCAN+rVV10 single point with band energies, 17 runs (8 atoms, 5×5×5 k-mesh): from 12 s (bands at 100 k-points) to 2.8 min (bands at 2,605 k-points) on 16 vCPUs (AMD EPYC), summing to 16 min.", "BoltzTraP2, band interpolation and Boltzmann transport, 5 runs (8 atoms, 4 bands): from 2 s (46 irreducible k-points) to 16 s (1,590 irreducible k-points) on 4 vCPUs (AMD EPYC), summing to 28 s.", "BoltzTraP2, band interpolation and Boltzmann transport, 2 runs (8 atoms, 4 bands): 61 s (4,641 irreducible k-points) and 13 min (13,022 irreducible k-points) on 32 vCPUs.", "Together these used 12 vCPU-hours."]}}